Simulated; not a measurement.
{"formula": "CrFeP2", "space_group": "Pmn2_1", "property": "Bader charges", "method": {"name": "r²SCAN, with Bader's analysis of the density", "program": "our DFT code", "known_error": "In our tests on over 100 crystals, our DFT code's and VASP's mean charges of an element differed by 0.01 e in the median, and by about 0.3 e at most, in perchlorates, where our DFT code's match a calculation with all the electrons."}, "notes": ["A Bader charge is not an oxidation state: in a salt it's usually smaller, and in an alloy it also counts how the atoms share the space.", "Our own script averages the atoms' charges, and gives any maximum of the density on a bond between two like atoms of a non-metal or metalloid to those atoms.", "Electrons between the atoms, as in an electride, count as an atom's unless the density has a maximum there.", "The remaining notes are on the crystal's structure and ground state.", "r²SCAN puts the magnetic metals Cr, Fe and Co too low in energy beside many of their compounds, so one that has been made can seem unstable, most of all where that element is among its competing phases.", "r²SCAN can give a metal moments that are too large, or that the real one lacks, and can choose the wrong order."], "caution": "The crystal's structure or ground state is in some doubt; see the notes after the results.", "structure": {"cell": {"a": 3.248, "b": 5.192, "c": 5.854}, "sites": [["Cr", "2a", 0, 0.2447, 0], ["Fe", "2a", 0, 0.7479, 0.1036], ["P", "2a", 0, 0.0669, 0.3739], ["P", "2a", 0, 0.5565, 0.7269]], "relaxed_in": "r²SCAN", "starting_structure": "a calculated one from the Open Quantum Materials Database"}, "values": {"mean_charges_e": {"Cr": 0.97, "Fe": 0.42, "P": -0.7}, "mean_basin_volumes_Å3": {"Cr": 9.1, "Fe": 10.0, "P": 15.2}}, "ground_state": {"method": "r²SCAN", "program": "our DFT code", "energy_above_hull_meV_per_atom": 55, "magnetic_order": "ferromagnetic"}, "notes_on_the_results": {"notes": ["The remaining notes are on the crystal's structure and ground state.", "Another structure of this formula, one from the Materials Project in space group Pmc2_1, lies 16 meV per atom below the crystal."]}, "run_times": {"this_property": ["Our DFT code, r²SCAN single point with Bader charges (8 atoms, 896 k-points, spin-polarised): 48 s on 16 vCPUs (AMD EPYC)."]}}